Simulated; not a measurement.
{"formula": "Ag2Zn8Al", "space_group": "C2/m", "property": "Bader charges", "method": {"name": "r²SCAN, with Bader's analysis of the density", "program": "our DFT code", "known_error": "In our tests on over 100 crystals, our DFT code's and VASP's mean charges of an element differed by 0.01 e in the median, and by about 0.3 e at most, in perchlorates, where our DFT code's match a calculation with all the electrons."}, "notes": ["Sites are numbered by element in the order of the structure's list, and are given only where an element's atoms differ by 0.05 e or more.", "A Bader charge is not an oxidation state: in a salt it's usually smaller, and in an alloy it also counts how the atoms share the space.", "Our own script averages the atoms' charges, and gives any maximum of the density on a bond between two like atoms of a non-metal or metalloid to those atoms.", "Electrons between the atoms, as in an electride, count as an atom's unless the density has a maximum there."], "structure": {"cell": {"a": 13.944, "b": 3.875, "c": 6.256, "beta": 103.95}, "sites": [["Ag", "4i", 0.2756, 0, 0.3549], ["Zn", "4i", 0.0881, 0, 0.451], ["Zn", "4i", 0.178, 0, 0.9086], ["Zn", "4i", 0.3639, 0, 0.8241], ["Zn", "4i", 0.4599, 0, 0.2736], ["Al", "2a", 0, 0, 0]], "relaxed_in": "r²SCAN", "starting_structure": "a calculated one from the Alexandria database"}, "values": {"mean_charges_e": {"Ag": -0.28, "Zn": -0.03, "Al": 0.79}, "charges_of_unlike_sites_e": {"Zn1": 0.04, "Zn2": 0.01, "Zn3": -0.04, "Zn4": -0.12}, "mean_basin_volumes_Å3": {"Ag": 17.7, "Zn": 14.6, "Al": 12.1}}, "ground_state": {"method": "r²SCAN", "program": "our DFT code", "energy_above_hull_meV_per_atom": 48, "magnetic_order": "none"}, "run_times": {"this_property": ["Our DFT code, r²SCAN single point with Bader charges (11 atoms, 600 k-points): 20 s on 16 vCPUs (AMD EPYC)."]}}